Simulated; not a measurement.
{"title": "the dangling bond of (*Si)₂(*SiCl)Si• taking F from CHF₃, on Si(100)-(2×1), with one Cl on each dimer atom", "sort": "a dangling bond's halogenation", "process": "chemical etching, by neutral molecules or atoms in a vacuum, with no ions, light or solvent", "equation": "(*Si)₂(*SiCl)Si• + CHF₃(g) → (*Si)₂(*SiCl)SiF + CHF₂(g)", "notation": "A star marks an atom that is bound to the rest of the solid, a dot a dangling bond, and (g) one molecule or atom in the gas.", "surface": "Si(100)-(2×1), with one Cl on each dimer atom. On the reacting Si atom, Cl was taken off, which leaves a dangling bond.", "molecules": ["CHF₃, trifluoromethane"], "series": [{"series": "A dangling bond takes a halogen from a molecule (the surface: Si(100)-(2×1), with one Cl on each dimer atom; the site: 1; the atom's end groups: none; the atom's bonds to the solid: 3)", "what_changes": "the etchant", "here": "CHF₃"}, {"series": "A dangling bond takes a halogen from a molecule (the etchant: CHF₃; the atom's end groups: none; the atom's bonds to the solid: 3)", "what_changes": "the surface and its site", "here": "Si(100)-(2×1), with one Cl on each dimer atom; site 1; (*Si)₂(*SiCl)Si"}], "method": {"slab": "The slab was cut from the bulk crystal, with 7 atomic layers and an H-capped back. The lowest 2 layers and their H are held. For this record DFT relaxed all but the 32 held atoms of the slab's 79 (Si₅₆H₁₆Cl₇), in a periodic cell of 10.87 by 10.87 Å at 90° (1.18 nm²) that is 27.5 Å high. The cell's sides and the held atoms' places were set beforehand, with our DFT code, another plane-wave PAW code.", "dft": "Plane-wave PAW DFT in VASP 6.6.1, with a cutoff of 500 eV, a 2×2 mesh of k-points shifted from Γ by 0.5 and 0.5 of a step, Gaussian smearing of 0.01 eV and a dipole correction. Each gas is one molecule in a box, at the same cutoff. The PAW datasets are VASP's C_GW_new, Cl_h, F_GW_new, H_GW and Si, whose projectors are applied in real space on slabs. Structures were converged on r²SCAN+rVV10's own forces, to 0.03 eV/Å unless a doubt says otherwise, by our optimiser, in which a learned potential only chooses the next point. Each energy is then a single point from a fresh start, with its total moment held at a whole number. Where a closed shell on a slab had orbitals that polarise easily, or a narrow gap, a start with opposed moments was tried too, and a triplet if that won, if the gap was narrow or, in r²SCAN+rVV10, if one atom had filled and empty levels close together. A molecule with a small gap was tried at other total moments. Other methods began from r²SCAN+rVV10's moments, and on a slab kept an open shell's total. The lowest state is given, and that search can miss a lower one. The values in HSE06-D3(BJ), rev-vdW-DF2 and RPBE are such single points on r²SCAN+rVV10's structures, and not those methods' own minima or saddles. RPBE has no dispersion term, so can put a state that dispersion binds, as it does a large adsorbed molecule, far too high. The values on a finer k-mesh are single points on the same structures. Short launches in RPBE start each run, seed its spins, and print the charges of r²SCAN+rVV10's orbitals, which they then hold still. Their energies and forces, of which VASP can warn, aren't used. HSE06's exact exchange is on VASP's coarser grid (PRECFOCK = Fast), which by an estimate puts about 1% of such cases off by 0.02 to 0.05 eV, or over 10% of a small value.", "search": "Paths were searched with the potential PET-MAD (PET-MAD-S 1.6, learned from r²SCAN without spin), with D3(BJ) added. From 1 choice of reacting atoms it relaxed 112 poses with the bonds half made, tried to climb from 16 of them to saddles, and drove the bonds from 10 other starts, and found 26 paths, repeats included. 3 of the lowest paths were then tried in DFT. The record gives one that runs downhill from the gas if there is one, and otherwise the lowest, preferring those without side reactions. Each saddle has a negative curvature in DFT, and was followed down on both sides. A lower path, or another reaction altogether, may exist. Any barrier between the gas and the path's start wasn't searched for in DFT. Beside those counts, a second search from 38 new starts, with another learned potential, offered DFT one further path. The lowest product was also sought by a second search, from new starts.", "clusters": "A value “on a cluster” is the slab's in HSE06-D3(BJ), plus the named method's less HSE06-D3(BJ)'s on CH10F3Si4, which is cut from each structure around the reacting atoms, with H on its 9 cut bonds. A gas is its own cluster. Those runs are PySCF's, all-electron and scalar-relativistic (X2C), with density fitting and no counterpoise correction. The functionals are in x2c-TZVPPall with added diffuse functions, and the VV10 and rVV10 terms are evaluated on densities that were converged without them. CCSD(T) is on restricted Hartree–Fock orbitals in x2c-TZVPPall, with a frozen core, and without the empty natural orbitals that MP2 and HSE06 hardly fill. MP2 adds those orbitals and the step to x2c-QZVPPall with diffuse functions, without extrapolating. Whatever the cluster leaves out, such as most of a molecule's binding by dispersion, stays the hybrid's. As a test of the cut, the change from r²SCAN+rVV10 to HSE06-D3(BJ) in the reaction energy differs by 0.09 eV between cluster and slab, or 27% of that value. In six steps of deposition, ωB97M-V's values on a cluster lay a mean 0.07 eV (6%) from its values on the whole slab in our DFT code, mostly binding more, and 0.19 eV (25%) for one adsorption.", "zero_point_terms": "They are harmonic, from the vibrations of 9 atoms at and around the reacting bonds, with all the others held. DFT's are from central differences of 0.03 Å, which soften the turning of an X–H, so that a free H₂'s or HF's reads up to about 200i cm⁻¹. "}, "known_errors": ["For five abstractions of H from silanes and germane by H or Br atoms in the gas, whose measured activation energies are 0.03 to 0.22 eV, r²SCAN+rVV10 and HSE06-D3(BJ) gave no barrier, and CCSD(T) on r²SCAN+rVV10's paths was 67% too low, so all missed our mark. These checks, and any counts of repeated searches, are from calculations in our DFT code, another code. The quickest 26 of 28 steps that were searched afresh in both codes had the same sort of outcome, though in one a search found only a part of the path. Their r²SCAN+rVV10 barriers and other energies differed by a mean 0.018 eV (under 2%), and by at most 0.05 eV but for two reaction energies (0.13 and 0.28 eV), whose searches probably found different products. The other 2 weren't compared.", "In a random 44 steps with a whole barrier, a harder search from another seed moved that by a mean 0.04 eV (3%), and lowered no highest saddle by over 0.05 eV, but in two it found only a barrier 0.3 or 0.5 eV (5 or 48%) higher. Of eight with a partial or stray path, it lowered one by 1.05 eV (75% of those barriers' mean). Of 11 with no barrier, it gave a saddle in one. ", "Energies are electronic ones, extrapolated to no smearing, with no zero-point, thermal or entropy terms and no spin–orbit coupling. They hold for this slab and coverage, and the slab's size wasn't varied for this case."], "doubts": ["Semilocal DFT spreads an unpaired electron too widely, which usually lowers a radical's barriers, and can remove them."], "reacting_bonds": {"mechanism_searched": "The reacting Si atom takes F from the molecule, whose rest leaves as a radical. Its taking H instead wasn't searched, and may be easier.", "site_and_mechanism": "directly", "bonds_to_form": ["Si49–F82"], "bonds_to_break": ["F82–C80"]}, "outcome": "One saddle was found on the path.", "values": [{"quantity": "barrier", "definition": "The energy of the saddle less that of the path's start.", "eV": {"r²SCAN+rVV10": 0.91, "CCSD(T) on a cluster": null, "HSE06-D3(BJ)": 1.18, "rev-vdW-DF2": 0.74, "RPBE": 0.92, "ωB97M-V on a cluster": null, "r²SCAN+rVV10 on a finer k-mesh": 0.91}, "agreement": "The slab's 3 methods with dispersion span 0.44 eV, or 48% of r²SCAN+rVV10's value.", "zero_point_term_to_add_eV": {"r²SCAN+rVV10": -0.06}}, {"quantity": "saddle's energy from the gas", "definition": "The energy of the saddle less that of the reactants apart. It's negative where the saddle lies below the gas's level.", "eV": {"r²SCAN+rVV10": 0.71, "CCSD(T) on a cluster": null, "HSE06-D3(BJ)": 1.01, "rev-vdW-DF2": 0.57, "RPBE": 1.03, "ωB97M-V on a cluster": null, "r²SCAN+rVV10 on a finer k-mesh": 0.72}, "agreement": "The slab's 3 methods with dispersion agree on the sign, and span 0.44 eV, or 62% of r²SCAN+rVV10's value. RPBE, without dispersion, has the same sign as r²SCAN+rVV10.", "zero_point_term_to_add_eV": {"r²SCAN+rVV10": -0.05}}, {"quantity": "reverse barrier", "definition": "The energy of the saddle less that of the path's end.", "eV": {"r²SCAN+rVV10": 1.18, "CCSD(T) on a cluster": null, "HSE06-D3(BJ)": 1.28, "rev-vdW-DF2": 0.9, "RPBE": 1.16, "ωB97M-V on a cluster": null, "r²SCAN+rVV10 on a finer k-mesh": 1.19}, "agreement": "The slab's 3 methods with dispersion span 0.38 eV, or 32% of r²SCAN+rVV10's value.", "zero_point_term_to_add_eV": {"r²SCAN+rVV10": 0.01}}, {"quantity": "largest rise", "definition": "Each method's own largest rise from one state to a later one, between the reactants and the products, among the states that it calculated. In r²SCAN+rVV10 it's from the path's start to the saddle.", "eV": {"r²SCAN+rVV10": 0.91, "CCSD(T) on a cluster": null, "HSE06-D3(BJ)": 1.18, "rev-vdW-DF2": 0.74, "RPBE": 1.03, "ωB97M-V on a cluster": null, "r²SCAN+rVV10 on a finer k-mesh": 0.91}, "agreement": "The slab's 3 methods with dispersion span 0.44 eV, or 48% of r²SCAN+rVV10's value.", "zero_point_term_to_add_eV": {"r²SCAN+rVV10": -0.06}}, {"quantity": "adsorption energy", "definition": "The energy of the path's start less that of the reactants apart. It's negative where the gas binds, before it reacts. Only places near the reacting sites were searched.", "eV": {"r²SCAN+rVV10": -0.2, "CCSD(T) on a cluster": -0.15, "HSE06-D3(BJ)": -0.16, "rev-vdW-DF2": -0.17, "RPBE": 0.1, "ωB97M-V on a cluster": -0.15, "r²SCAN+rVV10 on a finer k-mesh": -0.2}, "agreement": "The slab's 3 methods with dispersion agree on the sign, and span 0.04 eV, or 20% of r²SCAN+rVV10's value. RPBE, without dispersion, has the opposite sign to r²SCAN+rVV10.", "zero_point_term_to_add_eV": {"r²SCAN+rVV10": 0.01}}, {"quantity": "reaction energy", "definition": "The energy of the products apart less that of the reactants apart. It's negative where the step releases energy. The surface after was relaxed from this path's end, and may not be in its lowest form.", "eV": {"r²SCAN+rVV10": -0.32, "CCSD(T) on a cluster": -0.24, "HSE06-D3(BJ)": -0.15, "rev-vdW-DF2": -0.22, "RPBE": -0.24, "ωB97M-V on a cluster": -0.25, "r²SCAN+rVV10 on a finer k-mesh": -0.32}, "agreement": "The slab's 3 methods with dispersion agree on the sign, and span 0.17 eV, or 53% of r²SCAN+rVV10's value. RPBE, without dispersion, has the same sign as r²SCAN+rVV10.", "zero_point_term_to_add_eV": {"r²SCAN+rVV10": -0.09}}, {"quantity": "reaction energy before anything leaves", "definition": "The energy of the path's end less that of the reactants apart.", "eV": {"r²SCAN+rVV10": -0.47, "CCSD(T) on a cluster": -0.35, "HSE06-D3(BJ)": -0.27, "rev-vdW-DF2": -0.34, "RPBE": -0.13, "ωB97M-V on a cluster": -0.36, "r²SCAN+rVV10 on a finer k-mesh": -0.47}, "agreement": "The slab's 3 methods with dispersion agree on the sign, and span 0.20 eV, or 43% of r²SCAN+rVV10's value. RPBE, without dispersion, has the same sign as r²SCAN+rVV10.", "zero_point_term_to_add_eV": {"r²SCAN+rVV10": -0.06}}, {"quantity": "desorption energy of what leaves", "definition": "The energy of the products apart less that of the path's end. It includes the surface's relaxation afterwards, and no barrier to it was searched for.", "eV": {"r²SCAN+rVV10": 0.15, "CCSD(T) on a cluster": 0.11, "HSE06-D3(BJ)": 0.12, "rev-vdW-DF2": 0.12, "RPBE": -0.1, "ωB97M-V on a cluster": 0.11, "r²SCAN+rVV10 on a finer k-mesh": 0.15}, "agreement": "The slab's 3 methods with dispersion agree on the sign, and span 0.03 eV, or 20% of r²SCAN+rVV10's value. RPBE, without dispersion, has the opposite sign to r²SCAN+rVV10.", "zero_point_term_to_add_eV": {"r²SCAN+rVV10": -0.02}}], "rate_constants": {"about": "log₁₀ of rates in s⁻¹ over one saddle at one site, by harmonic transition-state theory. Each takes its method's energies, and r²SCAN+rVV10's quantum vibrations of the atoms that the zero-point terms cover, with those under 50 cm⁻¹ raised to that. The spread is that of the methods with dispersion. It isn't the whole error, since tunnelling, other paths, anharmonic motion and the other atoms' entropy are left out. None is given where a barrier is too low for the theory, or from a molecule that the method binds by under 3kT. They haven't been checked against measurements, and aren't rates of growth or etching.", "tables": [{"of": "From the gas over the saddle. It's for a free site and an ideal gas at 1 Torr, and holds while adsorbed molecules mostly desorb again. None is given where they would mostly fill the site.", "rates": [{"celsius": 25, "log10_per_second": {"r²SCAN+rVV10": -9.5, "HSE06-D3(BJ)": -14.6, "rev-vdW-DF2": -7.0, "RPBE": -14.8}, "spread_in_decades": 7.6}, {"celsius": 250, "log10_per_second": {"r²SCAN+rVV10": -4.2, "HSE06-D3(BJ)": -7.1, "rev-vdW-DF2": -2.8, "RPBE": -7.2}, "spread_in_decades": 4.3}, {"celsius": 600, "log10_per_second": {"r²SCAN+rVV10": -1.1, "HSE06-D3(BJ)": -2.8, "rev-vdW-DF2": -0.3, "RPBE": -2.9}, "spread_in_decades": 2.5}]}, {"of": "From the path's start over the saddle. The molecule can desorb instead, so this doesn't rank gases by how readily they react.", "rates": [{"celsius": 25, "log10_per_second": {"r²SCAN+rVV10": -1.9, "HSE06-D3(BJ)": -6.5, "rev-vdW-DF2": 0.9, "RPBE": null}, "spread_in_decades": 7.4}, {"celsius": 250, "log10_per_second": {"r²SCAN+rVV10": 4.3, "HSE06-D3(BJ)": 1.8, "rev-vdW-DF2": 6.0, "RPBE": null}, "spread_in_decades": 4.2}]}, {"of": "Backwards from the path's end over the saddle. The molecule can desorb instead, so this doesn't rank gases by how readily they react.", "rates": [{"celsius": 25, "log10_per_second": {"r²SCAN+rVV10": -8.0, "HSE06-D3(BJ)": -9.8, "rev-vdW-DF2": -3.3, "RPBE": null}, "spread_in_decades": 6.5}]}]}, "notes": ["A separate search over sites and conformers found no product of this equation alone that lies more than 0.05 eV below this path's.", "CCSD(T) on a cluster gave no energy for the saddle. A closed shell or a doublet on the cluster can't stand for the slab's spin.", "ωB97M-V on a cluster gave no energy for the saddle. A closed shell or a doublet on the cluster can't stand for the slab's spin.", "HSE06-D3(BJ)'s values, and any that build on them, are less sure for the saddle, where r²SCAN+rVV10's gap is under 0.3 eV, since exact exchange on so few k-points can open a false gap."], "states": {"about": "All of these are r²SCAN+rVV10's, unless a key names another method. An atom's number is its place in the cell, and a bonded neighbour is any atom within about 1.3 times the sum of the covalent radii, which at a saddle can be a mere contact. Energies count from the surface before the step, with any arriving gas far away. An imaginary wavenumber is from DFT's curvature along a direction that the optimiser's model gave, so its size is roughly a lower limit. Stiff vibrations are the harmonic ones above 1300 cm⁻¹, of the atoms around the reacting bonds alone. An atom's moment is that within its Voronoi cell. A slab's gap and edges are those of the whole thin slab at its k-points, surface states and underside included, so they aren't the material's own. Those points omit Γ, so they can overstate even the slab's gap, and serve only to compare states. Where a molecule has no bound empty level, its LUMO is a state of its box. The dipole is the whole cell's, and is positive where its positive end is on top. Bader's charges are left out where their basins were doubtful, and on a slab with covalent bonds between like atoms, where their signs can mislead. Hirshfeld's are on another scale, and are usually several times smaller. ", "in_order": [{"state": "the surface before the step", "is": "a minimum", "bonded_neighbours_Å": {"Si49": "Si48 2.34, Si41 2.34, Si52 2.40"}, "hirshfeld_charges_e": {"Si49": 0.04}, "moments_muB": {"cell": 1.0, "Si49": 0.67}, "gap_eV": {"r²SCAN+rVV10": 1.12, "HSE06-D3(BJ)": 1.48}, "band_edges_from_the_vacuum_eV": {"r²SCAN+rVV10": {"highest_filled": -6.07, "lowest_empty": -4.94}, "HSE06-D3(BJ)": {"highest_filled": -6.32, "lowest_empty": -4.84}}, "dipole_e_Å": -0.61}, {"state": "the arriving gas", "is": "a molecule of CHF₃", "lengths_Å": {"F82–C80": 1.34}, "stiff_vibrations_per_cm": [1368, 1372, 3106], "bonded_neighbours_Å": {"C80": "H81 1.09, F82 1.34, F84 1.34, F83 1.34", "F82": "C80 1.34"}, "hirshfeld_charges_e": {"C80": 0.25, "F82": -0.1}, "homo_lumo_gap_eV": {"r²SCAN+rVV10": 9.81, "HSE06-D3(BJ)": 10.62}}, {"state": "the path's start", "is": "a minimum", "energy_eV": -0.2, "lengths_Å": {"Si49–F82": 3.23, "F82–C80": 1.35}, "stiff_vibrations_per_cm": [1365, 1370, 3111], "bonded_neighbours_Å": {"Si49": "Si48 2.34, Si41 2.34, Si52 2.39", "C80": "H81 1.09, F83 1.34, F84 1.34, F82 1.35", "F82": "C80 1.35"}, "hirshfeld_charges_e": {"Si49": 0.04, "C80": 0.23, "F82": -0.11}, "moments_muB": {"cell": 1.0, "Si49": 0.63}, "gap_eV": {"r²SCAN+rVV10": 1.08, "HSE06-D3(BJ)": 1.44}, "dipole_e_Å": -0.72}, {"state": "the saddle", "is": "a saddle", "energy_eV": 0.71, "lengths_Å": {"Si49–F82": 1.92, "F82–C80": 1.7}, "angles_deg": {"C80–F82–Si49": 166}, "imaginary_wavenumber_per_cm": 631, "stiff_vibrations_per_cm": [1376, 3175], "bonded_neighbours_Å": {"Si49": "F82 1.92, Si41 2.32, Si48 2.32, Si52 2.37", "C80": "H81 1.09, F83 1.30, F84 1.30, F82 1.70", "F82": "C80 1.70, Si49 1.92"}, "hirshfeld_charges_e": {"Si49": 0.09, "C80": 0.25, "F82": -0.14}, "moments_muB": {"cell": 1.0, "Si49": 0.3, "C80": 0.19}, "gap_eV": {"r²SCAN+rVV10": 0.24, "HSE06-D3(BJ)": 0.44}, "dipole_e_Å": -0.27}, {"state": "the path's end", "is": "a minimum", "energy_eV": -0.47, "lengths_Å": {"Si49–F82": 1.6, "F82–C80": 3.0}, "stiff_vibrations_per_cm": [1315, 3096], "bonded_neighbours_Å": {"Si49": "F82 1.60, Si41 2.35, Si48 2.35, Si52 2.42", "C80": "H81 1.09, F83 1.33, F84 1.33", "F82": "Si49 1.60"}, "hirshfeld_charges_e": {"Si49": 0.18, "C80": 0.12, "F82": -0.18}, "moments_muB": {"cell": 1.0, "C80": 0.72}, "gap_eV": {"r²SCAN+rVV10": 0.88, "HSE06-D3(BJ)": 1.8}, "dipole_e_Å": -0.71}, {"state": "the surface after the step", "is": "a minimum", "lengths_Å": {"Si49–F82": 1.6}, "bonded_neighbours_Å": {"Si49": "F82 1.60, Si48 2.35, Si41 2.35, Si52 2.42", "F82": "Si49 1.60"}, "hirshfeld_charges_e": {"Si49": 0.18, "F82": -0.19}, "gap_eV": {"r²SCAN+rVV10": 1.5, "HSE06-D3(BJ)": 1.95}, "band_edges_from_the_vacuum_eV": {"r²SCAN+rVV10": {"highest_filled": -6.27, "lowest_empty": -4.77}, "HSE06-D3(BJ)": {"highest_filled": -6.61, "lowest_empty": -4.66}}, "dipole_e_Å": -0.68}, {"state": "the leaving gas", "is": "a molecule of CHF₂", "stiff_vibrations_per_cm": [1318, 3100], "bonded_neighbours_Å": {"C80": "H81 1.09, F84 1.33, F83 1.33"}, "hirshfeld_charges_e": {"C80": 0.13}, "moments_muB": {"molecule": 1.0, "C80": 0.74}, "homo_lumo_gap_eV": {"r²SCAN+rVV10": 3.58, "HSE06-D3(BJ)": 4.52}}]}, "structures": {"about": "Positions in Å of the reacting groups and the atoms that hold them, with the vacuum along +z. The minima and saddles are r²SCAN+rVV10's. The slab is periodic in its plane, so two bonded atoms may be printed a cell apart.", "the path's start": "Si41 4.14 6.73 13.71; Si48 1.42 4.02 13.72; Si49 3.24 4.92 14.88; Si52 4.93 3.23 14.93; C80 1.04 5.50 18.76; H81 0.05 5.48 18.30; F82 2.00 5.46 17.81; F83 1.22 4.44 19.56; F84 1.22 6.61 19.48", "the saddle": "Si41 4.13 6.73 13.71; Si48 1.42 4.02 13.70; Si49 3.23 4.92 14.85; Si52 4.91 3.25 14.91; C80 1.84 5.50 18.12; H81 0.80 5.49 17.80; F82 2.66 5.35 16.64; F83 2.25 4.47 18.79; F84 2.30 6.61 18.60", "the path's end": "Si41 4.14 6.73 13.71; Si48 1.42 4.02 13.72; Si49 3.23 4.93 14.92; Si52 4.93 3.22 14.93; C80 1.01 5.48 18.80; H81 -0.06 5.54 18.99; F82 2.85 5.33 16.43; F83 1.60 4.39 19.29; F84 1.68 6.58 19.14"}, "run_times": ["search for the step's paths with the learned potential PET-MAD and D3(BJ) (84 atoms): 664 s on 16 vCPUs (AMD EPYC).", "starts for a second search with the learned potential PET-MAD and D3(BJ) (84 atoms): 261 s on 8 vCPUs (AMD EPYC).", "searches for saddles and their ends with a learned potential, and not DFT (84 atoms): 16 s on one shared H100.", "single points on a second search's paths with the learned potential PET-MAD and D3(BJ) (84 atoms): 77 s on 4 vCPUs (AMD EPYC).", "search for the lowest product with the learned potential PET-MAD and D3(BJ) (84 atoms): 139 s on 16 vCPUs (AMD EPYC).", "first guesses at the step's saddles with the learned potential PET-MAD and D3(BJ) (84 atoms): 263 s on 16 vCPUs (AMD EPYC).", "relaxations with a learned potential, and not DFT (80 atoms): 9 s on one shared H100.", "checks of the proposed structures with the learned potential PET-MAD and D3(BJ) (84 atoms): 53 s on 8 vCPUs (AMD EPYC).", "single points of a molecule or a capped cluster in HSE06-D3(BJ), ωB97M-V, r²SCAN+rVV10, in a triple-zeta basis, in PySCF, 6 runs (4 to 18 atoms): 31 to 361 s each on 8 vCPUs (AMD EPYC, Intel Xeon).", "CCSD(T) of a molecule or a capped cluster in a triple-zeta basis, with MP2 in a quadruple-zeta one, in PySCF, 3 runs (13 to 18 atoms): 127 to 3,210 s each on 16 vCPUs (AMD EPYC, Intel Xeon).", "CCSD(T) of a molecule or a capped cluster in a triple-zeta basis, with MP2 in a quadruple-zeta one, in PySCF, 3 runs (4 to 14 atoms): 25 to 102 s each on 8 vCPUs (Intel Xeon)."]}